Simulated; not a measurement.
{"formula": "YbMoO4Cl", "space_group": "P-1", "property": "relaxed structure and formation energy", "method": {"name": "r²SCAN", "program": "our DFT code", "known_error": "On oxides and halides in our tests, it missed measured formation enthalpies by 0.07 eV per atom and volumes by 1% on average."}, "notes": ["A learned potential took the relaxation's first steps, and DFT finished it. No distortion of lower symmetry was looked for, except any that an order of spins or orbitals brings, so the crystal may be unstable against one.", "The values with spin–orbit coupling rest on a further run, with no atom moved and the spins started along c. All the others leave it out. In our tests on six compounds, our DFT code and VASP differed by 0.01 eV per atom on average in the coupling's effect on the formation energy.", "The hull is built from a list of measured and predicted phases of these elements, in the same method. Most of those were relaxed by a learned potential and then loosely by DFT, which in a few left the potential's cell as it was.", "In our tests the cohesive energies of 22 transition metals missed by 0.4 eV per atom on average, and a compound carries its elements' errors in proportion.", "A label such as O1 counts that element's sites, in the structure's order.", "The formation energy is relative to fcc Yb, bcc Mo, O₂ molecules and Cl₂ molecules.", "r²SCAN binds trivalent Yb too weakly, by about 0.6 eV for each Yb atom beyond its usual error, and divalent YbCl₂ by 0.4, in our tests against measurement. It also puts Yb's filled 4f levels too high, which narrows the gap of a compound of divalent Yb or closes it.", "Beside the open 4f shell of trivalent Ce, Eu or Yb, the gap in r²SCAN usually opens at the 4f levels, and was 4 to 8 times too narrow in our tests on five oxides.", "r²SCAN can choose the wrong magnetic order, or give one to a crystal that really has none."], "caution": "Some of these results are doubtful; see the notes after them.", "values": {"formation_energy_eV_per_atom": -2.557, "energy_above_hull_meV_per_atom": 0, "cohesive_energy_eV_per_atom": 5.46, "band_gap_eV": 0.6, "gap_is_direct": true, "least_direct_gap_eV": 0.6, "density_g_per_cm3": 5.17, "volume_Å3_per_atom": 16.91, "magnetic_order": "ferromagnetic", "kind_of_order_is_decided_in_this_method": false, "net_moment_μB_per_formula_unit": 1.0, "formation_energy_with_spin_orbit_eV_per_atom": -2.573, "band_gap_with_spin_orbit_eV": 0.59, "dimensions_of_bonding": 3, "is_polar": false, "nearest_neighbours_Å": {"Mo–O": 1.75, "Yb–O": 2.23, "Yb–Cl": 2.68}, "neighbours": {"Yb": "5 O at 2.23 to 2.36 Å and 2 Cl at 2.68 and 2.72 Å", "Mo": "4 O (1 at 1.75, 2 at 1.76 and 1 at 1.81 Å) [MoO₄ tetrahedron, angles 106 to 112°]", "O1, O2 and O3": "1 Mo at 1.75 to 1.76 Å and 1 Yb at 2.23 to 2.27 Å", "O4": "1 Mo at 1.81 Å and 2 Yb at 2.25 and 2.36 Å", "Cl": "2 Yb at 2.68 and 2.72 Å (105° apart)"}, "shortest_distances_of_other_pairs_Å": {"Yb–Mo": 3.49, "Yb–Yb": 3.74, "Mo–Mo": 3.79}, "lowest_mixture_of_other_formulas": [{"formula": "Yb2Mo3O12", "space_group": "C2/c", "share_of_atoms": 0.809, "formation_energy_eV_per_atom": -2.578, "structure_is_by_analogy": true}, {"formula": "YbCl3", "space_group": "C2/m", "share_of_atoms": 0.191, "formation_energy_eV_per_atom": -2.337, "structure_is_by_analogy": true}], "energy_above_that_mixture_meV_per_atom": -25}, "structure": {"cell": {"a": 5.9, "b": 6.506, "c": 6.856, "alpha": 73.89, "beta": 77.69, "gamma": 70.92}, "sites": [["Yb", "2i", 0.2424, 0.2006, 0.3657], ["Mo", "2i", 0.3815, 0.356, 0.7643], ["O", "2i", 0.0944, 0.5201, 0.6989], ["O", "2i", 0.3608, 0.251, 0.0292], ["O", "2i", 0.4197, 0.4775, 0.3077], ["O", "2i", 0.475, 0.1312, 0.63], ["Cl", "2i", 0.0007, 0.9652, 0.2716]], "relaxed_in": "r²SCAN", "before_relaxation": {"source": "a calculated one from the Materials Project", "space_group": "C2/m", "cell": {"a": 10.611, "b": 7.339, "c": 6.79, "beta": 105.26}, "sites": [["Yb", "4i", 0.2326, 0, 0.1108], ["Mo", "4i", 0.3638, 0, 0.732], ["O", "4i", 0.3002, 0, 0.46], ["O", "4i", 0.46, 0, 0.2066], ["O", "8j", 0.1973, 0.3108, 0.1548], ["Cl", "4i", 0.0078, 0, 0.7595]]}}, "notes_on_the_results": {"notes": ["The crystal's relaxation began in space group C2/m with 14 atoms in the primitive cell, and didn't keep that symmetry.", "Through its 5 O and 2 Cl, Yb shares edges with 2 Yb, and corners with 5 Mo. Through its 4 O, Mo shares corners with 5 Yb.", "Learned potentials relaxed some other structures of this formula and put them higher, and DFT didn't calculate them, so one may still be lower.", "The magnetic order is undecided, since the lowest states are too close to rank with confidence.", "The band gap is direct, at Γ. Both edges of the gap belong to the minority spin. The valence bands are as high at the zone-boundary point k = (0, 0.5, 0), to within 0.01 eV. Here k is in the reciprocal axes of the conventional cell."]}, "run_times": {"relaxation_and_ground_state": ["Our DFT code, r²SCAN single point, 2 runs (14 atoms): 16 s (84 k-points, light settings) and 82 s (48 k-points, spin-polarised) on 4 vCPUs (AMD EPYC).", "Our DFT code, r²SCAN single point, 28 runs (spin-polarised): from 16 s (14 atoms, 84 k-points, light settings) to 8.1 min (28 atoms, 108 k-points) on 16 vCPUs (AMD EPYC), summing to 50 min.", "Our DFT code, r²SCAN relaxation, 5 runs (spin-polarised): from 2.5 min (14 atoms, 180 k-points, 5 steps) to 7.4 min (28 atoms, 48 k-points, 2 steps) on 16 vCPUs (AMD EPYC), summing to 20 min.", "Our DFT code, r²SCAN relaxation, 2 runs (28 atoms, spin-polarised): 13 min (40 k-points, 14 steps) and 23 min (48 k-points, 13 steps) on 32 vCPUs (AMD EPYC).", "Our DFT code, r²SCAN relaxation, with its SCF unconverged, 2 runs (28 atoms, spin-polarised): 1.7 min (40 k-points) and 3.9 min (48 k-points) on 16 vCPUs (AMD EPYC).", "Our DFT code, r²SCAN single point with band energies, 3 runs (14 atoms, spin-polarised): from 45 s (60 k-points, bands at 18 k-points) to 2.7 min (175 k-points, bands at 303 k-points) on 16 vCPUs (AMD EPYC), summing to 5.4 min.", "Our DFT code, r²SCAN+SOC single point with band energies (14 atoms, 60 k-points, bands at 18 k-points): 4.9 min on 16 vCPUs (AMD EPYC).", "Together these used 42 vCPU-hours."]}}